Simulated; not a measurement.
{"series": "Loss of CO from MCp(CO)(PEt3) as a neutral molecule, in the gas", "what_changes": "the central atom, M", "about": "These values are gathered from the members' own records, and the series may have further members that aren't given here. A pair of members is compared in the methods that have both. The methods disagree on it if two put it in opposite orders, each by more than any stated margin, and it's otherwise too close to tell if one is within that margin. Signs are counted likewise. A percentage is null where the mean size is within the margin. Agreement between methods doesn't show that they're right.", "quantities": [{"quantity": "the reaction's enthalpy at 298 K, in kJ/mol", "methods_and_checks": ["Single points, in Gaussian bases, on PBE0-D3(BJ) structures, with shared vibrational and spin–orbit terms. CCSD(T) is in a triple-zeta basis, with MP2's correction to quadruple zeta. A member may never have been made. The check that follows covers only the members that are marked as within it. On 25 measured binding enthalpies of neutral ligands (mostly CO on transition metals, and amines and ethers on group 13), ωB97M-V is off by a mean of 13 kJ/mol (12%), and misses the marks that were set beforehand."], "members": [{"member": "CoCp(CO)(PEt3)", "note": "It's within the check. Without the double hybrid the functionals' values of the reaction energy still span 95 kJ/mol, and no CCSD(T) decides between them. Its own record has more doubts.", "ωB97M-V": 116.1, "PBE0-D3(BJ)": 143.9, "r²SCAN-D4": 211.5, "ωB97M(2)": 326.9}, {"member": "RhCp(CO)(PEt3)", "note": "The methods disagree on the spin of RhCp(PEt3): the triplet is lower in PBE0-D3(BJ) and r²SCAN-D4. Every value is for the singlet.", "ωB97M-V": 227.7, "PBE0-D3(BJ)": 261.1, "r²SCAN-D4": 278.2, "ωB97M(2)": 246.7, "CCSD(T)": 241.4}, {"member": "IrCp(CO)(PEt3)", "note": "In PBE0-D3(BJ), IrCp(PEt3) has a rearranged form, with 1 C–H bond broken, that is about 120 kJ/mol lower. The values are for the intact form.", "ωB97M-V": 290.4, "PBE0-D3(BJ)": 321.3, "r²SCAN-D4": 325.8, "ωB97M(2)": 318.3}], "agreement": {"margin": 4.0, "all methods": {"on_each_member's_sign": {"agree": 3, "disagree": 0}, "on_each_pair's_order": {"agree": 1, "disagree": 2}}, "PBE0-D3(BJ) against ωB97M-V": {"on_each_member's_sign": {"agree": 3, "disagree": 0}, "on_each_pair's_order": {"agree": 3, "disagree": 0}, "mean_difference": 30.7, "mean_absolute_difference_as_percent_of_the_mean_size": 14.5, "mean_absolute_difference_in_changes_between_members_as_percent_of_their_mean_size": 3.2}, "r²SCAN-D4 against ωB97M-V": {"on_each_member's_sign": {"agree": 3, "disagree": 0}, "on_each_pair's_order": {"agree": 3, "disagree": 0}, "mean_difference": 60.4, "mean_absolute_difference_as_percent_of_the_mean_size": 28.6, "mean_absolute_difference_in_changes_between_members_as_percent_of_their_mean_size": 34.4}, "ωB97M(2) against ωB97M-V": {"on_each_member's_sign": {"agree": 3, "disagree": 0}, "on_each_pair's_order": {"agree": 1, "disagree": 2}, "mean_difference": 85.9, "mean_absolute_difference_as_percent_of_the_mean_size": 40.6, "mean_absolute_difference_in_changes_between_members_as_percent_of_their_mean_size": 110.0}}}, {"quantity": "the length of the bond that breaks, in Å", "methods_and_checks": ["Relaxed in PBE0-D3(BJ), in the DFT code. On 33 measured gas-phase bond lengths, PBE0-D3(BJ) is off by a mean of 0.009 Å (0.5%), and passes the marks that were set beforehand."], "members": [{"member": "CoCp(CO)(PEt3)", "PBE0-D3(BJ)": 1.693}, {"member": "RhCp(CO)(PEt3)", "PBE0-D3(BJ)": 1.808}, {"member": "IrCp(CO)(PEt3)", "PBE0-D3(BJ)": 1.81}]}]}